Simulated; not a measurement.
{"formula": "Ba3Sr3Sb2P4", "space_group": "P-62m", "property": "Mössbauer parameters", "of": {"nucleus": "121Sb"}, "method": {"name": "r²SCAN+rVV10", "program": "dft", "known_error": "In our tests its isomer shifts missed 16 measured ones by 0.5 mm/s on average, and its quadrupole couplings missed 83 measured ones of various elements, three of them Sb's, by 10% in the median."}, "notes": ["The parameters are for atoms at rest. Velocities are for the γ ray of 37.13 keV. The coupling is eQVzz, for the ground level's tabulated quadrupole moment Q of −543 mb (Stone, IAEA, INDC(NDS)-0833, 2021).", "The isomer shift is against InSb, from the density at the nucleus by a straight line that is fitted to the measured shifts of 16 sites. In our tests that line put InSb itself at +0.47 mm/s, and not at zero. How well it ranks similar crystals hasn't been tested.", "Spin–orbit coupling is left out, which can move the gradients at and beside Sb. In our tests it moved some heavy elements' by next to nothing, and Bi's in Bi₂Se₃ by over half.", "The remaining notes are on the crystal's structure and ground state.", "Without spin–orbit coupling, a narrow gap in r²SCAN+rVV10 of a compound of Sb, Te, Hg or Tl can be too wide as well as too narrow.", "With spin–orbit coupling a gap in r²SCAN+rVV10 is usually too narrow, so it needn't be nearer the real one than the gap without."], "values": {"sites": {"Sb": {"isomer_shift_mm_per_s": 0.51, "quadrupole_coupling_mm_per_s": -19.13, "Vzz_1e21_V_per_m2": 43.6, "asymmetry": 0, "Vzz_axis": "along c (towards a neighbouring Sb)"}}}, "structure": {"cell": {"a": 8.475, "c": 6.476}, "sites": [["Ba", "3f", 0.3776, 0, 0], ["Sr", "3g", 0.6697, 0, 0.5], ["Sb", "2e", 0, 0, 0.2197], ["P", "4h", "1/3", "2/3", 0.3216]], "relaxed_in": "r²SCAN+rVV10", "starting_structure": "a calculated one from the Open Quantum Materials Database"}, "ground_state": {"method": "r²SCAN+rVV10", "program": "dft", "energy_above_hull_meV_per_atom": 35, "magnetic_order": "none"}, "notes_on_the_results": {"notes": ["By Löwdin's projections, Sb's valence shell holds 1.52 s and 3.76 p electrons, of which the p orbital along the axis of Vzz holds 0.93 electrons, and the two across it 1.42 each on average. These counts move charge from anions to cations, so they compare only between sites with like neighbours, and to about 0.03 electron. In our tests such counts followed large changes of a gradient, but not always those of about 10%. In a few test crystals an s electron was worth about −19 mm/s of shift, and a p electron +1."]}, "run_times": {"this_property": ["r²SCAN+rVV10 single point with electric field gradients (12 atoms, 150 k-points): 29 s on 4 vCPUs (AMD EPYC).", "r²SCAN+rVV10 single point (12 atoms, 150 k-points): 34 s on 4 vCPUs (AMD EPYC).", "Together these used 4.2 vCPU-minutes."]}}